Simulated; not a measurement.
{"formula": "VW4Mo4", "space_group": "Fmmm", "property": "orbital make-up of the electronic states", "method": {"name": "r²SCAN, with Löwdin's projections of the states", "program": "our DFT code", "known_error": "In our tests on 61 crystals, our DFT code and VASP agreed within 0.05 eV on a centre and 1 point on a share nine times in ten, but another choice of orbitals often changes a share by 10 to 60% of itself, and typically moves a centre by 0.1 eV, or by 0.3 for an early metal's d and 0.7 for a metal's p."}, "notes": ["Our DFT code projects the states on free atoms' orbitals, made orthogonal by Löwdin's method, and our own script averages over energy, so counts and shares are approximate.", "A shell's centre is the mean energy of the middle 80% of its filled states, over all its element's atoms, and its marks are the means around their 10% and 90% points. Its count includes its share of the bonds, so a formally empty shell has one too.", "Energies are from the Fermi level, and states are counted down to −17 eV. A shell may have gaps between its marks, so its centre is a mean and needn't be a level. Weight in a distant band can pull a mark far out, and the centre too.", "Densities of states are of both spins, and are converged to about 5%, except beside narrow peaks and in dips. Those at the Fermi level are averaged over about 0.1 eV, so beside a steep edge they take in its tail.", "The rest of the states lies in shells that aren't named, such as most elements' outer s, or in no orbital, as between the atoms. Most metals' empty p shells aren't projected on, so their neighbours' counts and shares take in part of that weight.", "These states are calculated without spin–orbit coupling, which would split W 5d."], "structure": {"cell": {"a": 4.442, "b": 9.422, "c": 13.316}, "sites": [["V", "4a", 0, 0, 0], ["W", "8h", 0, 0.334, 0], ["W", "8i", 0, 0, 0.3338], ["Mo", "16m", 0, 0.1664, 0.1656]], "relaxed_in": "r²SCAN", "starting_structure": "a calculated one from the Alexandria database"}, "values": {"filled_shells": {"V 3d": {"electrons_per_atom": 3.8, "centre_eV": -2.01, "lower_mark_eV": -4.3, "upper_mark_eV": -0.6}, "W 5d": {"electrons_per_atom": 4.9, "centre_eV": -2.96, "lower_mark_eV": -4.9, "upper_mark_eV": -1.2}, "Mo 4d": {"electrons_per_atom": 5.2, "centre_eV": -2.91, "lower_mark_eV": -4.9, "upper_mark_eV": -1.1}}, "states_at_the_fermi_level_per_eV_per_atom": 0.39, "mean_states_per_eV_per_atom_in_ranges_from_the_fermi_level": {"−1.5 to 0 eV": 0.7, "−0.3 to 0 eV": 0.43, "0 to 0.3 eV": 0.45, "0 to 1.5 eV": 0.76}, "shares_at_the_fermi_level_percent": {"Mo 4d": 38, "W 5d": 32, "V 3d": 14, "the rest": 15}, "states_at_the_fermi_level_per_eV_per_atom_of_its_element": {"V 3d": 0.5, "W 5d": 0.29, "Mo 4d": 0.34}}, "ground_state": {"method": "r²SCAN", "program": "our DFT code", "energy_above_hull_meV_per_atom": 7, "magnetic_order": "none"}, "notes_on_the_results": {"notes": ["Within 1.5 eV of the Fermi level the density of states, per eV and atom and averaged over about 0.1 eV, is highest (1.49) at the lower end of that range. Within 1.5 eV of the Fermi level it is lowest (0.39) at the Fermi level."]}, "run_times": {"this_property": ["Our DFT code, r²SCAN single point with density of states (9 atoms, 9×9×9 k-mesh, 17×17×17 k-mesh for the density of states): 43 s on 16 vCPUs (AMD EPYC)."]}}